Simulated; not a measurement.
{"formula": "Bi2(SeO3)3", "space_group": "P2_1/c", "property": "refractive index and optical absorption", "method": {"name": "r²SCAN with spin–orbit coupling, by independent particles, with the shift that would give HSE06's gap without the coupling, and without excitons, local fields or phonons", "program": "dft", "known_error": "In our tests it missed 15 measured gaps of compounds of Tl, Pb or Bi by 0.4 eV on average, mostly too low, and eight refractive indices were 4% too high."}, "notes": ["Each transition is smeared by 0.1 eV, which limits how well an onset is placed.", "The remaining notes are on the crystal's structure and ground state.", "With spin–orbit coupling a gap in r²SCAN is usually too narrow, so it needn't be nearer the real one than the gap without."], "caution": "The crystal's structure or ground state is in some doubt; see the notes after the results.", "values": {"refractive_index_at_long_wavelengths": 2.08, "electronic_permittivity": 4.34, "refractive_index_at_589_nm": 2.15, "refractive_index_at_589_nm_by_polarisation": {"nearly perpendicular to the ab plane": 2.13, "at 5° from a": 2.16, "along b": 2.17}, "birefringence_at_long_wavelengths": 0.027, "birefringence_at_589_nm": 0.031, "abbe_number": 22, "onset_of_direct_absorption_at_1_per_μm_eV": 4.12, "onset_above_band_gap_eV": 0.08, "onset_of_direct_absorption_at_10_per_μm_eV": 4.37, "direct_absorption_at_589_nm_per_μm": 0, "efficiency_of_an_ideal_solar_cell_0.5_μm_thick_by_direct_absorption_percent": 0.0}, "structure": {"cell": {"a": 13.543, "b": 4.736, "c": 15.402, "beta": 117.67}, "sites": [["Bi", "4e", 0.1534, 0.1376, 0.3439], ["Bi", "4e", 0.3312, 0.1331, 0.6887], ["Se", "4e", 0.0682, 0.7165, 0.1234], ["Se", "4e", 0.3293, 0.6224, 0.5184], ["Se", "4e", 0.4287, 0.5934, 0.8673], ["O", "4e", 0.0452, 0.6505, 0.7181], ["O", "4e", 0.057, 0.0506, 0.4326], ["O", "4e", 0.1567, 0.0551, 0.6828], ["O", "4e", 0.2131, 0.7039, 0.4109], ["O", "4e", 0.288, 0.6789, 0.6061], ["O", "4e", 0.2976, 0.036, 0.2931], ["O", "4e", 0.3179, 0.2376, 0.0102], ["O", "4e", 0.4127, 0.5574, 0.3395], ["O", "4e", 0.4892, 0.0338, 0.3003]], "relaxed_in": "r²SCAN", "starting_structure": "a measured one from the Crystallography Open Database"}, "ground_state": {"method": "r²SCAN", "program": "dft", "energy_above_hull_meV_per_atom": 0, "magnetic_order": "none"}, "notes_on_the_results": {"notes": ["Every transition is moved up by 0.81 eV, which without the coupling would make the least direct gap 4.87 eV, as in HSE06. The coupling narrows r²SCAN's least direct gap by 0.75 eV, to 3.31 eV, which the shift makes 4.12 eV. It narrows r²SCAN's band gap by 0.74 eV, and the same change turns the 4.78 eV in HSE06 into 4.04 eV.", "Up to 11 eV, the mean ε₂, smoothed, has a peak of 5.2 at 6.9 eV.", "Without the coupling, by the same functional and shift, absorption would reach 1 per μm at 4.87 eV, which is 0.09 eV above its band gap of 4.78 eV; the index at 589 nm would be 2.10; the Abbe number would be 27.0; a film's efficiency would be 0.0%.", "The remaining notes are on the crystal's structure and ground state.", "The ground state's band edges weren't searched for again with spin–orbit coupling, so its gap with that may be too wide.", "Without spin–orbit coupling, a wide gap in r²SCAN of an oxide of Bi is typically within about 10% of the measured edge of absorption."]}, "run_times": {"this_property": ["HSE06 single point with band energies (56 atoms, 8 k-points, bands at 5 k-points): 4.9 min on 32 vCPUs (AMD EPYC).", "r²SCAN+SOC single point with band energies (56 atoms, 15 k-points, with a search for the band edges over many further k-points): 3.9 h on 16 vCPUs (AMD EPYC).", "r²SCAN+SOC single point with independent-particle optics (56 atoms, 15 k-points, 120-point k-mesh for the optics, 360 empty bands): 2.2 h on 32 vCPUs (AMD EPYC).", "r²SCAN single point with independent-particle optics, 2 runs (56 atoms, 180 empty bands): 8.8 min (15 k-points, 120-point k-mesh for the optics) and 16 min (18 k-points) on 16 vCPUs (AMD EPYC).", "Together these used 142 vCPU-hours."]}}